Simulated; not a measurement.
{"formula": "SrFeO3", "space_group": "C2/m", "property": "electric field gradients and quadrupole couplings", "method": {"name": "r²SCAN+U (U = 2.5 eV on Fe)", "program": "dft", "known_error": "In our tests on 74 crystals, none a known magnet or with a U, 83 quadrupole couplings lay typically 10% from the measured ones, but small ones can be far off, and in four salts with nearly degenerate d orbitals Fe's Mössbauer splittings were mostly 1.6 to 3 times too large."}, "notes": ["The gradients are for atoms at rest. Vzz is the tensor's principal value of largest size. A coupling is the size of eQVzz/h, for the isotope's tabulated quadrupole moment Q (Stone, IAEA, INDC(NDS)-0833, 2021). A site's number counts its element's sites in the structure's order.", "The gradients are those of the magnetic state, whose order, uneven filling of the orbitals or slight distortion can give a site a gradient or an asymmetry that the structure's symmetry forbids. Where it makes a site's atoms differ, the largest is given. An NQR line leaves out the hyperfine field of that order, which would split it.", "The remaining notes are on the crystal's structure and ground state.", "r²SCAN+U can choose the wrong magnetic order, or give one to a crystal that really has none."], "caution": "Some of these results are doubtful; see the notes after them.", "structure": {"cell": {"a": 9.487, "b": 5.478, "c": 13.625, "beta": 90.99}, "sites": [["Sr", "4i", 0.0029, 0, 0.2524], ["Sr", "4i", 0.3316, 0, 0.4097], ["Sr", "4i", 0.3387, 0, 0.0897], ["Fe", "2a", 0, 0, 0], ["Fe", "2c", 0, 0, 0.5], ["Fe", "4i", 0.3266, 0, 0.8454], ["Fe", "4i", 0.3374, 0, 0.6569], ["O", "4i", 0.1501, 0, 0.9075], ["O", "4i", 0.1819, 0, 0.5731], ["O", "4i", 0.4864, 0, 0.7518], ["O", "8j", 0.0734, 0.254, 0.4133], ["O", "8j", 0.0958, 0.2472, 0.0755], ["O", "8j", 0.2448, 0.2688, 0.2601]], "relaxed_in": "r²SCAN+U (U = 2.5 eV on Fe)", "starting_structure": "a calculated one from the Alexandria database"}, "values": {"sites": {"Sr1": {"Vzz_1e21_V_per_m2": 3.81, "asymmetry": 0.77, "isotope": "87Sr", "quadrupole_coupling_size_MHz": 28.1, "highest_NQR_line_MHz": 4.45}, "Sr2": {"Vzz_1e21_V_per_m2": 0.46, "asymmetry": 0.72, "isotope": "87Sr", "quadrupole_coupling_size_MHz": 3.42, "highest_NQR_line_MHz": 0.546}, "Sr3": {"Vzz_1e21_V_per_m2": 2.88, "asymmetry": 0.22, "isotope": "87Sr", "quadrupole_coupling_size_MHz": 21.3, "highest_NQR_line_MHz": 3.53}, "Fe1": {"Vzz_1e21_V_per_m2": 0.32, "asymmetry": 0.65}, "Fe2": {"Vzz_1e21_V_per_m2": 1.13, "asymmetry": 0.42}, "Fe3": {"Vzz_1e21_V_per_m2": -1.22, "asymmetry": 0.5}, "Fe4": {"Vzz_1e21_V_per_m2": 0.31, "asymmetry": 0.26}, "O1": {"Vzz_1e21_V_per_m2": 10.6, "asymmetry": 0.1, "Vzz_axis": "towards a neighbouring Fe", "isotope": "17O", "quadrupole_coupling_size_MHz": 6.55, "highest_NQR_line_MHz": 1.96}, "O2": {"Vzz_1e21_V_per_m2": 12.1, "asymmetry": 0.01, "Vzz_axis": "towards a neighbouring Fe", "isotope": "17O", "quadrupole_coupling_size_MHz": 7.46, "highest_NQR_line_MHz": 2.24}, "O3": {"Vzz_1e21_V_per_m2": 8.36, "asymmetry": 0.96, "Vzz_axis": "towards a neighbouring Fe", "isotope": "17O", "quadrupole_coupling_size_MHz": 5.17, "highest_NQR_line_MHz": 1.38}, "O4": {"Vzz_1e21_V_per_m2": 11.6, "asymmetry": 0.03, "Vzz_axis": "towards a neighbouring Fe", "isotope": "17O", "quadrupole_coupling_size_MHz": 7.2, "highest_NQR_line_MHz": 2.16}, "O5": {"Vzz_1e21_V_per_m2": 10.3, "asymmetry": 0.04, "Vzz_axis": "towards a neighbouring Fe", "isotope": "17O", "quadrupole_coupling_size_MHz": 6.4, "highest_NQR_line_MHz": 1.92}, "O6": {"Vzz_1e21_V_per_m2": 9.18, "asymmetry": 0.83, "Vzz_axis": "towards a neighbouring Fe", "isotope": "17O", "quadrupole_coupling_size_MHz": 5.68, "highest_NQR_line_MHz": 1.55}}}, "ground_state": {"method": "r²SCAN+U", "program": "dft", "energy_above_hull_meV_per_atom": 24, "magnetic_order": "ferrimagnetic"}, "notes_on_the_results": {"notes": ["By Löwdin's projections, O1's p orbital along the axis of Vzz holds 1.52 electrons, and the two across it 1.75 each on average; O2's p orbital along the axis of Vzz holds 1.49 electrons, and the two across it 1.75 each on average; O4's p orbital along the axis of Vzz holds 1.50 electrons, and the two across it 1.75 each on average. These counts move charge from anions to cations, so they compare only between sites with like neighbours, and to about 0.03 electron. In our tests such counts followed large changes of a gradient, but not always those of about 10%.", "At Sr1, Sr2, Sr3, Fe1, Fe2, Fe3 and Fe4, a coarser mesh of k-points may change the gradient by up to a quarter, or by 0.04 × 10²¹ V/m² where it is small.", "Where the asymmetry is near 1, Vzz's sign and axis say little.", "The remaining notes are on the crystal's structure and ground state.", "The crystal lies 24 meV per atom above another structure of this formula, one from the Materials Project in space group Pm-3m.", "The electrons with a U may settle in several states, and this is the lowest that a search found in this cell.", "The crystal comes out as a metal with its U, which suits insulators: a U favours moments, and an order of charges or orbitals that would open a gap can be missed."]}, "run_times": {"this_property": ["r²SCAN+U single point with electric field gradients, 2 runs (30 atoms, spin-polarised): 60 s (144 k-points) and 70 s (300 k-points) on 16 vCPUs (AMD EPYC).", "r²SCAN+U single point (30 atoms, 243 k-points, spin-polarised): 2.7 min on 16 vCPUs (Intel Xeon).", "Together these used 78 vCPU-minutes."]}}